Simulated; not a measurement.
{"formula": "Fe4NiGa2", "space_group": "R-3m", "property": "magnetic ground state among collinear orders", "method": {"name": "r²SCAN", "program": "dft", "known_error": "On metals of V to Ni other than oxides and halides in our tests, it told rightly whether a magnet has a net moment or is an antiferromagnet in 82 of 96, made strong magnets' net moments 14% too large on average, and gave moments to 13 of 22 that have no magnetic order. Its competing phases and elements may have used any of our builds. Put on one zero, their energies agreed within 0.13 meV per atom in nine of ten, but about one magnetic run in fifty ended in another state."}, "notes": ["The moments are spins alone, and a site's is that within a sphere whose radius is about 0.4 of its atom's shortest bond.", "A label such as Fe1 counts that element's sites, in the structure's order.", "r²SCAN puts the magnetic metals Cr, Fe and Co too low in energy beside many of their compounds, so one that has been made can seem unstable, most of all where that element is among its competing phases.", "Plain r²SCAN's moments in the antiferromagnetic metals that we tested were about right where the measured ones are large, but 1 to 2 μB too high where those are about 2 μB or less. Plain r²SCAN also gives moments, small or large, to many metals that have no magnetic order."], "caution": "Some of these results are doubtful; see the notes after them.", "values": {"magnetic_order": "antiferromagnetic", "kind_of_order_is_decided_in_this_method": false, "net_moment_μB_per_formula_unit": 0.0, "site_moments_μB": {"Fe1": [2.72, -2.72], "Fe2": [2.54, -2.54], "Ga": [0.05, -0.05]}, "list_of_orders": [{"order": "the ground state's order (spins opposed in none of the Fe2–Fe2 pairs at 2.38 Å, none of the Fe1–Fe2 pairs at 2.45 Å and all of the Fe2–Fe2 pairs at 4.23 Å)", "energy_meV_per_magnetic_atom": -1.5}, {"order": "parallel spins", "energy_meV_per_magnetic_atom": 0}, {"order": "spins opposed in half of the Fe2–Fe2 pairs at 2.38 Å, 1/6 of the Fe1–Fe2 pairs at 2.45 Å and 2/3 of the Fe2–Fe2 pairs at 4.23 Å", "energy_meV_per_magnetic_atom": 114}, {"order": "spins opposed in all of the Fe2–Fe2 pairs at 2.38 Å, none of the Fe1–Fe2 pairs at 2.45 Å and none of the Fe2–Fe2 pairs at 4.23 Å", "energy_meV_per_magnetic_atom": 203}]}, "structure": {"cell": {"a": 4.062, "c": 17.715}, "sites": [["Fe", "6c", 0, 0, 0.1399], ["Fe", "6c", 0, 0, 0.4322], ["Ni", "3a", 0, 0, 0], ["Ga", "6c", 0, 0, 0.2825]], "relaxed_in": "r²SCAN", "starting_structure": "a calculated one from the Alexandria database"}, "ground_state": {"method": "r²SCAN", "program": "dft", "energy_above_hull_meV_per_atom": 43}, "notes_on_the_results": {"notes": ["By their coarse meshes of k-points, the list's energies can be several meV off.", "The magnetic order is undecided, since the lowest states are too close to rank with confidence. One of them has a net moment of 10.1 μB per formula unit, and the values are for another. Spins are parallel out to 4.06 Å, and opposed in all of the Fe2–Fe2 pairs at 4.21 Å and in none at 4.72 Å.", "This is the lowest state found from 21 collinear starts. The list's distances and energies, per Fe, are from rougher runs with fewer k-points, on the structure relaxed from parallel spins. With the two compared states relaxed and with the full k-points, this state lies 2.4 meV per Fe below parallel spins. The list leaves out further states, from +144 up."]}}